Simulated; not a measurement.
{"property": "core-level binding energies and their shifts (XPS)", "molecule": "P(OEt)3", "molecule_name": "triethoxyphosphine", "structure_from": "One conformer of a single free molecule, which r²SCAN+rVV10 in our DFT code relaxed from the learned potential OrbMol's. Some such vapours are largely dimers, and some of these compounds may never have been made.", "series": ["Core levels of compounds of P, as free molecules, changing the ligands", "Core levels of the compounds M(OEt)3, as free molecules, changing the central atom M"], "definition": "A binding energy is the energy that takes one electron out of that atom's core shell, with the other electrons relaxed and the nuclei held, as in the main line of an X-ray photoelectron spectrum (XPS). It counts from the vacuum level. A shift is this line less the other, so that a positive one is a higher binding energy. Its initial-state part is the change in the depth of the shell's Kohn–Sham level without a hole, and its final-state part is the rest, which is negative where the hole is better screened. Satellites, multiplets and vibrations are left out.", "method": "Plane-wave PAW DFT in VASP 6.6.1, in r²SCAN, HSE06, RPBE and PBEsol, all on that one structure, with a cutoff of 450 eV, real-space projectors, Gaussian smearing of 0.05 eV and a cube 19 Å wide, with the Coulomb kernel cut off. The PAW files are P_GW, C, O and H. Each energy is the difference of two self-consistent total energies, with and without the hole (ΔSCF). The hole is spherical and has no spin, and the rest of the core is frozen. The runs have no spin. The electron leaves the molecule. With a hole the bands' fillings are held, with few or no empty bands, so VASP's warnings of too few bands and of their order are expected. The energy is minimised until a step gains under 3 meV, or for at most 40 steps (twice, if those still gain over 30), in PBEsol from the ground state's orbitals, and then in each other functional from the last one's. That aims at the state which grows out of the ground state, though where the hole pulls an empty level down, electrons can drift into it. Charges are Bader's, from critic2, and count the hole's own. They're only a rough guide to a shift, since a hole makes its atom's basin swell, and the border between two atoms of one element moves easily.", "scale": "The calculation gives only differences, so each functional is made to match one measured line of each element, which no shift depends on: P 2p3/2 at 137.04 eV in PH3 gas (our estimate from the 136.87 eV of Perry et al., 1974, on a later calibration); C 1s at 290.84 eV in CH4 gas (as given by Wang and Chong, 2025); O 1s at 539.9 eV in H2O gas (as given by Ozaki et al., 2016).", "known_errors": "Our lab check was on free molecules. r²SCAN missed 90 measured shifts between two gases or two atoms of one by 0.14 eV on average, or 7% of their mean size (HSE06 by 0.16 eV, RPBE by 0.21 eV and PBEsol by 0.17 eV), and by 0.8 at most, and had the right sign in 86 of the 86 of 0.2 eV or more. That met our own marks. On the molecules by which we chose the PAW files, r²SCAN's shifts differed on average from those of all-electron PySCF, whose whole core relaxes, by 0.25 eV for P (7%; 6 molecules; 0.10 eV in the final-state part alone), 0.05 eV for C (1%; 10 molecules; 0.03 eV in the final-state part alone) and 0.03 eV for O (2%; 8 molecules; 0.05 eV in the final-state part alone). A line also depends on its structure: bonds 0.02 Å shorter moved one molecule's Hf 4f by 0.22 eV.", "lines": [{"line": "P 2p3/2", "atom": "P1", "which_is": "P bonded to 3 O", "atoms_like_it_with_itself": 1, "bond_lengths_ang": {"O": [1.61, 1.63, 1.65]}, "binding_energy_eV": {"r²SCAN": 137.93, "HSE06": 138.07, "RPBE": 137.73, "PBEsol": 137.82}, "shifts": [{"from": "free PH3's P bonded to 3 H", "eV": {"r²SCAN": 0.89, "HSE06": 1.03, "RPBE": 0.69, "PBEsol": 0.78}, "initial-state_part_in_r²SCAN_eV": 1.44, "final-state_part_in_r²SCAN_eV": -0.55}], "in_r²SCAN": {"bader_charge_without_and_with_the_hole_e": [2.26, 2.24]}}, {"line": "C 1s", "atom": "C2", "which_is": "C bonded to 3 H and C", "atoms_like_it_with_itself": 3, "bond_lengths_ang": {"H": [1.09, 1.09, 1.09], "C": [1.51]}, "binding_energy_eV": {"r²SCAN": 290.67, "HSE06": 290.67, "RPBE": 290.62, "PBEsol": 290.69}, "shifts": [{"from": "free CH4's C bonded to 4 H", "eV": {"r²SCAN": -0.17, "HSE06": -0.17, "RPBE": -0.22, "PBEsol": -0.15}, "initial-state_part_in_r²SCAN_eV": 0.38, "final-state_part_in_r²SCAN_eV": -0.55}], "in_r²SCAN": {"bader_charge_without_and_with_the_hole_e": [0.03, -1.12], "range_of_the_like_atoms'_initial-state_shifts_from_this_one_eV": [-0.04, 0.03]}}, {"line": "C 1s", "atom": "C3", "which_is": "C bonded to 2 H, O and C", "atoms_like_it_with_itself": 3, "bond_lengths_ang": {"H": [1.09, 1.1], "O": [1.44], "C": [1.51]}, "binding_energy_eV": {"r²SCAN": 292.12, "HSE06": 292.17, "RPBE": 291.99, "PBEsol": 292.11}, "shifts": [{"from": "free CH4's C bonded to 4 H", "eV": {"r²SCAN": 1.28, "HSE06": 1.33, "RPBE": 1.15, "PBEsol": 1.27}, "initial-state_part_in_r²SCAN_eV": 2.05, "final-state_part_in_r²SCAN_eV": -0.77}], "in_r²SCAN": {"bader_charge_without_and_with_the_hole_e": [0.51, -0.57], "range_of_the_like_atoms'_initial-state_shifts_from_this_one_eV": [-0.15, 0.03]}}, {"line": "O 1s", "atom": "O4", "which_is": "O bonded to C and P", "atoms_like_it_with_itself": 3, "bond_lengths_ang": {"C": [1.44], "P": [1.65]}, "binding_energy_eV": {"r²SCAN": 537.74, "HSE06": 537.71, "RPBE": 537.6, "PBEsol": 537.83}, "shifts": [{"from": "free H2O's O bonded to 2 H", "eV": {"r²SCAN": -2.16, "HSE06": -2.19, "RPBE": -2.3, "PBEsol": -2.07}, "initial-state_part_in_r²SCAN_eV": 0.07, "final-state_part_in_r²SCAN_eV": -2.23}], "in_r²SCAN": {"bader_charge_without_and_with_the_hole_e": [-1.34, -0.78]}}], "agreement_of_the_functionals": {"shifts_whose_sign_they_agree_on": 4, "shifts_whose_sign_they_disagree_on": 0, "their_mean_span": "0.20 eV, or 18% of the shifts' mean size"}, "structure": {"about": "In Å. The atoms with lines are numbered.", "atoms": ["P1 0.00 0.00 0.00", "C2 -0.30 2.95 -2.53", "C3 -0.84 1.82 -1.69", "O4 -1.25 0.44 0.97", "C -1.35 -0.81 3.06", "C -1.94 -0.60 1.68", "H -1.37 0.12 3.63", "H -0.31 -1.15 2.99", "H -1.92 -1.56 3.61", "H -2.98 -0.29 1.74", "H -1.90 -1.53 1.10", "O 0.17 1.45 -0.73", "H -0.03 3.80 -1.91", "H 0.59 2.63 -3.07", "H -1.05 3.27 -3.25", "H -1.74 2.13 -1.14", "H -1.10 0.96 -2.31", "C 2.54 0.84 2.85", "C 1.60 1.25 1.75", "O 1.29 0.08 0.96", "H 2.82 1.71 3.45", "H 3.45 0.40 2.44", "H 2.07 0.11 3.51", "H 2.05 1.99 1.09", "H 0.67 1.67 2.14"]}, "run_times": ["the ground state of a molecule in VASP, in PBEsol and then RPBE and then r²SCAN and then HSE06 (25 atoms): 574 s on 16 vCPUs (AMD EPYC).", "a core hole of a molecule in VASP, in PBEsol and then RPBE and then r²SCAN and then HSE06, 4 runs (25 atoms): 286 to 421 s each on 16 vCPUs (AMD EPYC, Intel Xeon)."]}